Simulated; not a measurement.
{"formula": "Hf3Au2Al", "space_group": "Fd-3m", "property": "orbital make-up of the electronic states", "method": {"name": "r²SCAN, with Löwdin's projections of the states", "program": "our DFT code", "known_error": "In our tests on 61 crystals, our DFT code and VASP agreed within 0.05 eV on a centre and 1 point on a share nine times in ten, but another choice of orbitals often changes a share by 10 to 60% of itself, and typically moves a centre by 0.1 eV, or by 0.3 for an early metal's d and 0.7 for a metal's p."}, "notes": ["Our DFT code projects the states on free atoms' orbitals, made orthogonal by Löwdin's method, and our own script averages over energy, so counts and shares are approximate.", "A shell's centre is the mean energy of the middle 80% of its filled states, over all its element's atoms, and its marks are the means around their 10% and 90% points. Its count includes its share of the bonds, so a formally empty shell has one too.", "Energies are from the Fermi level, and states are counted down to −12 eV, or −17 for Hf 5d and Al 3p. A shell may have gaps between its marks, so its centre is a mean and needn't be a level. Weight in a distant band can pull a mark far out, and the centre too.", "Densities of states are of both spins, and are converged to about 5%, except beside narrow peaks and in dips. Those at the Fermi level are averaged over about 0.1 eV, so beside a steep edge they take in its tail.", "The rest of the states lies in shells that aren't named, such as most elements' outer s, or in no orbital, as between the atoms. Most metals' empty p shells aren't projected on, so their neighbours' counts and shares take in part of that weight.", "These states are calculated without spin–orbit coupling, which would split Au 5d and Hf 5d."], "structure": {"origin_choice": 2, "cell": {"a": 12.24}, "sites": [["Hf", "48f", 0.4289, 0.125, 0.125], ["Au", "32e", 0.2135, 0.2135, 0.2135], ["Al", "16c", 0, 0, 0]], "relaxed_in": "r²SCAN", "starting_structure": "a calculated one from the Materials Project"}, "values": {"filled_shells": {"Hf 5d": {"electrons_per_atom": 3.1, "centre_eV": -2.14, "lower_mark_eV": -6.0, "upper_mark_eV": -0.3}, "Au 5d": {"electrons_per_atom": 9.4, "centre_eV": -5.91, "lower_mark_eV": -7.0, "upper_mark_eV": -4.4}, "Al 3p": {"electrons_per_atom": 2.7, "centre_eV": -3.65, "lower_mark_eV": -7.6, "upper_mark_eV": -0.8}}, "states_at_the_fermi_level_per_eV_per_atom": 0.59, "mean_states_per_eV_per_atom_in_ranges_from_the_fermi_level": {"−1.5 to 0 eV": 0.62, "−0.3 to 0 eV": 0.81, "0 to 0.3 eV": 0.69, "0 to 1.5 eV": 0.84}, "shares_at_the_fermi_level_percent": {"Hf 5d": 79, "Au 5d": 8, "Al 3p": 5, "the rest": 8}, "states_at_the_fermi_level_per_eV_per_atom_of_its_element": {"Hf 5d": 0.93, "Au 5d": 0.15, "Al 3p": 0.18}}, "ground_state": {"method": "r²SCAN", "program": "our DFT code", "energy_above_hull_meV_per_atom": 95, "magnetic_order": "none"}, "notes_on_the_results": {"notes": ["Within 1.5 eV of the Fermi level the density of states, per eV and atom and averaged over about 0.1 eV, is highest (1.16) at +0.95 eV. It stays above half of that from −0.53 to +1.43 eV. Within 1.5 eV of the Fermi level it is lowest (0.40) at −1.35 eV."]}, "run_times": {"this_property": ["Our DFT code, r²SCAN single point with density of states (24 atoms, 5×5×5 k-mesh, 10×10×10 k-mesh for the density of states): 56 s on 16 vCPUs (AMD EPYC)."]}}